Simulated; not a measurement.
{"formula": "NaTlCa2Cl6", "space_group": "R3", "property": "band gap", "method": {"name": "HSE06, without phonons or spin–orbit coupling, but for the values that name the coupling", "program": "dft", "known_error": "In our tests on ten halides of Tl or Pb, HSE06 without spin–orbit coupling missed the measured gap by 0.3 eV on average, either way."}, "notes": ["The change that spin–orbit coupling makes to the gap is from HSE06 made self-consistent with it.", "In our tests on five halides of Tl or Pb, HSE06's gap with the coupling was 0.4 to 1.0 eV narrower than the measured one.", "Coordinates of k are in the reciprocal axes of the conventional cell."], "values": {"band_gap_eV": 5.3, "gap_type": "direct", "valence_top_at": "zone-boundary point k = (0, 0, 1.5)", "conduction_bottom_at": "zone-boundary point k = (0, 0, 1.5)", "least_direct_gap_eV": 5.3, "band_gap_with_spin_orbit_eV": 5.06, "least_direct_gap_with_spin_orbit_eV": 5.06}, "structure": {"cell": {"a": 7.218, "c": 18.503}, "sites": [["Na", "3a", 0, 0, 0], ["Tl", "3a", 0, 0, 0.475], ["Ca", "3a", 0, 0, 0.2053], ["Ca", "3a", 0, 0, 0.6964], ["Cl", "9b", 0.0379, 0.3442, 0.2775], ["Cl", "9b", 0.0927, 0.7437, 0.7755]], "relaxed_in": "r²SCAN+rVV10", "starting_structure": "a calculated one from the Alexandria database"}, "ground_state": {"method": "r²SCAN+rVV10", "program": "dft", "energy_above_hull_meV_per_atom": 33, "band_gap_eV": 4.66, "band_gap_with_spin_orbit_eV": 4.4, "magnetic_order": "none"}, "run_times": {"this_property": ["HSE06 single point with band energies, 2 runs (10 atoms, bands at 3 k-points): 28 s (16 k-points) and 32 s (25 k-points) on 16 vCPUs (Intel Xeon).", "HSE06+SOC single point with band energies (10 atoms, 16 k-points, bands at 3 k-points): 3.1 min on 16 vCPUs (Intel Xeon).", "Together these used 66 vCPU-minutes."]}}